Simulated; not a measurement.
{"formula": "La3Ir3Ga", "space_group": "Cmcm", "property": "orbital make-up of the electronic states", "method": {"name": "r²SCAN, with Löwdin's projections of the states", "program": "our DFT code", "known_error": "In our tests on 61 crystals, our DFT code and VASP agreed within 0.05 eV on a centre and 1 point on a share nine times in ten, but another choice of orbitals often changes a share by 10 to 60% of itself, and typically moves a centre by 0.1 eV, or by 0.3 for an early metal's d and 0.7 for a metal's p."}, "notes": ["Our DFT code projects the states on free atoms' orbitals, made orthogonal by Löwdin's method, and our own script averages over energy, so counts and shares are approximate.", "A shell's centre is the mean energy of the middle 80% of its filled states, over all its element's atoms, and its marks are the means around their 10% and 90% points. Its count includes its share of the bonds, so a formally empty shell has one too.", "Energies are from the Fermi level, and states are counted down to −12 eV, or −17 for La 5d, Ga 4s and Ga 4p. A shell may have gaps between its marks, so its centre is a mean and needn't be a level. Weight in a distant band can pull a mark far out, and the centre too.", "Densities of states are of both spins, and are converged to about 5%, except beside narrow peaks and in dips. Those at the Fermi level are averaged over about 0.1 eV, so beside a steep edge they take in its tail.", "The rest of the states lies in shells that aren't named, such as most elements' outer s, or in no orbital, as between the atoms. Most metals' empty p shells aren't projected on, so their neighbours' counts and shares take in part of that weight.", "The d shell of La is wide enough to take in part of the neighbours' states, so its weight in the filled states and at the Fermi level can be too high.", "The f shell of La is empty in the free atom, so its count is mixed in from other states, and its weight in the filled states and at the Fermi level depends much on the projection.", "These states are calculated without spin–orbit coupling, which would split Ir 5d."], "values": {"filled_shells": {"La 5d": {"electrons_per_atom": 2.2, "centre_eV": -2.46, "lower_mark_eV": -5.0, "upper_mark_eV": -0.3}, "La 4f": {"electrons_per_atom": 0.2, "centre_eV": -2.01, "lower_mark_eV": -3.6, "upper_mark_eV": -0.4}, "Ir 5d": {"electrons_per_atom": 8.0, "centre_eV": -2.47, "lower_mark_eV": -3.8, "upper_mark_eV": -1.1}, "Ga 4s": {"electrons_per_atom": 1.2, "centre_eV": -7.06, "lower_mark_eV": -8.0, "upper_mark_eV": -2.2}, "Ga 4p": {"electrons_per_atom": 2.0, "centre_eV": -3.27, "lower_mark_eV": -5.4, "upper_mark_eV": -0.7}}, "states_at_the_fermi_level_per_eV_per_atom": 0.45, "mean_states_per_eV_per_atom_in_ranges_from_the_fermi_level": {"−1.5 to 0 eV": 0.74, "−0.3 to 0 eV": 0.67, "0 to 0.3 eV": 0.58, "0 to 1.5 eV": 0.76}, "shares_at_the_fermi_level_percent": {"La 5d": 43, "Ir 5d": 26, "Ga 4p": 11, "La 4f": 4, "Ga 4s": 1, "the rest": 14}, "states_at_the_fermi_level_per_eV_per_atom_of_its_element": {"La 5d": 0.45, "La 4f": 0.046, "Ir 5d": 0.27, "Ga 4s": 0.035, "Ga 4p": 0.36}}, "structure": {"cell": {"a": 4.172, "b": 10.871, "c": 14.094}, "sites": [["La", "4c", 0, 0.0175, 0.25], ["La", "8f", 0, 0.2911, 0.1077], ["Ir", "4c", 0, 0.7378, 0.25], ["Ir", "8f", 0, 0.4239, 0.5866], ["Ga", "4a", 0, 0, 0]], "relaxed_in": "r²SCAN", "starting_structure": "a calculated one from the Alexandria database"}, "ground_state": {"method": "r²SCAN", "program": "our DFT code", "energy_above_hull_meV_per_atom": 40, "magnetic_order": "none"}, "notes_on_the_results": {"notes": ["Within 1.5 eV of the Fermi level the density of states, per eV and atom and averaged over about 0.1 eV, is highest (1.43) at −1.35 eV. It stays above half of that from −1.68 to −1.18 eV, which reaches beyond those 1.5 eV. Within 1.5 eV of the Fermi level it is lowest (0.44) at −0.90 eV."]}, "run_times": {"this_property": ["Our DFT code, r²SCAN single point with density of states (14 atoms, 243 k-points, 1,445-point k-mesh for the density of states): 81 s on 16 vCPUs (Intel Xeon)."]}}